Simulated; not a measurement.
{"formula": "SrZnBr4", "space_group": "I4_1/a", "property": "orbital make-up of the electronic states", "method": {"name": "r²SCAN+rVV10, with Löwdin's projections of the states", "program": "our DFT code", "known_error": "In our tests on 61 crystals, our DFT code and VASP agreed within 0.05 eV on a centre and 1 point on a share nine times in ten, but another choice of orbitals often changes a share by 10 to 60% of itself, and typically moves a centre by 0.1 eV, or by 0.3 for an early metal's d and 0.7 for a metal's p."}, "notes": ["Our DFT code projects the states on free atoms' orbitals, made orthogonal by Löwdin's method, and our own script averages over energy, so counts and shares are approximate.", "A shell's centre is the mean energy of the middle 80% of its filled states, over all its element's atoms, and its marks are the means around their 10% and 90% points. Its count includes its share of the bonds, so a formally empty shell has one too.", "In our tests against measurement (in arXiv:1505.05245 and arXiv:2007.11150), r²SCAN put the d states of Zn and Cd 1.6 to 3.2 eV too high.", "Energies are from the valence-band top, and states are counted down to −17 eV. A shell may have gaps between its marks, so its centre is a mean and needn't be a level. Weight in a distant band can pull a mark far out, and the centre too.", "The shares of the highest filled and the lowest empty state are means over any states that are degenerate with them. Those within 0.3 eV can differ, since a flatter band nearby can outweigh that state.", "The empty d shell of Sr is projected on for the shares, and not for the counts.", "The d shell of Sr is wide enough to take in part of the neighbours' states, so its weight in the filled states can be too high.", "These states are calculated without spin–orbit coupling, which would split Br 4p.", "The remaining notes are on the crystal's structure and ground state.", "The gap of a halide in r²SCAN+rVV10 is typically 25 to 35% too narrow, by our tests."], "caution": "Some of these results are doubtful; see the notes after them.", "values": {"filled_shells": {"Zn 3d": {"electrons_per_atom": 10.0, "centre_eV": -5.58, "lower_mark_eV": -5.7, "upper_mark_eV": -5.0}, "Br 4p": {"electrons_per_atom": 5.7, "centre_eV": -1.5, "lower_mark_eV": -3.3, "upper_mark_eV": -0.4}}, "shares_within_0.3_eV_of_the_valence_band_top_percent": {"Br 4p": 98, "Sr 4d": 1, "Zn 3d": 1, "the rest": 1}, "shares_within_0.3_eV_of_the_conduction_band_bottom_percent": {"Sr 4d": 18, "Br 4p": 14, "the rest": 69}, "shares_of_the_highest_filled_state_percent": {"Br 4p": 99, "Zn 3d": 1}, "shares_of_the_lowest_empty_state_percent": {"Br 4p": 10, "Sr 4d": 2, "the rest": 88}}, "structure": {"origin_choice": 2, "cell": {"a": 6.832, "c": 15.165}, "sites": [["Sr", "4a", 0, 0.25, 0.125], ["Zn", "4b", 0, 0.25, 0.625], ["Br", "16f", 0.1596, 0.0084, 0.2927]], "relaxed_in": "r²SCAN+rVV10", "starting_structure": "a calculated one, made by putting other elements into a structure from the Materials Project or the Crystallography Open Database and relaxing it with the learned potential PET-OMat"}, "ground_state": {"method": "r²SCAN+rVV10", "program": "our DFT code", "energy_above_hull_meV_per_atom": 13, "magnetic_order": "none"}, "notes_on_the_results": {"notes": ["The rest of the states lies in shells that aren't named, such as most elements' outer s, or in no orbital, as between the atoms. At the conduction-band bottom it is so large that the named shells are a poor description. Most metals' empty p shells aren't projected on, so their neighbours' counts and shares take in part of that weight.", "The remaining notes are on the crystal's structure and ground state.", "The crystal lies 13 meV per atom above another structure of this formula, one built by analogy with a form of BaZnCl₄, in space group Pnna."]}, "run_times": {"this_property": ["Our DFT code, r²SCAN+rVV10 single point with density of states, 2 runs (12 atoms, 4×4×4 k-mesh, 9×9×9 k-mesh for the density of states): 23 to 35 s each on 16 vCPUs (Intel Xeon).", "Of these, the runs added for the analysis of the shells (methods run: r²SCAN+rVV10) used 9.3 vCPU-minutes.", "Of these, the runs added for the analysis of the band edges (methods run: r²SCAN+rVV10) used 6.1 vCPU-minutes.", "A calculation may also rest on runs that weren't added for it."]}}